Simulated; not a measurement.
{"formula": "NH4Co(HCO2)Cl2", "space_group": "C2/c", "property": "band gap and magnetic moments under pressure", "method": {"name": "r²SCAN+U+rVV10 (U = 2.3 eV on Co), from cells of slightly less and more volume with the shape and atoms relaxed, at 0 K", "program": "dft", "known_error": "In our tests of r²SCAN on nine mostly stiff crystals without moments, the gap's dE/d ln V was on average 1.0 eV from the measured one and its dE/dP 7 meV per GPa, though a soft crystal's error per GPa can be many times that, and those tests say nothing of a magnet's slopes."}, "notes": ["Its molecules, chains or layers are only weakly bound to one another, so the modulus, and any slope per GPa, is rough.", "The remaining notes are on the crystal's structure and ground state.", "In our tests on oxides, the gap in r²SCAN with a U missed measured ones by 0.5 eV on average, and was about as often too wide as too narrow.", "r²SCAN+U+rVV10 can choose the wrong magnetic order, or give one to a crystal that really has none."], "caution": "Some of these results are doubtful; see the notes after them.", "values": {"gap_slope_with_pressure_meV_per_GPa": -47.5, "gap_slope_with_log_volume_eV": 0.97, "least_direct_gap_slope_with_log_volume_eV": 1.08, "log_moment_slope_with_log_volume": 0.01, "hydrostatic_bulk_modulus_GPa": 20.4}, "structure": {"cell": {"a": 7.564, "b": 11.293, "c": 6.82, "beta": 108.15}, "sites": [["N", "4e", 0, 0.3223, 0.25], ["H", "4e", 0, 0.6767, 0.25], ["H", "8f", 0.0191, 0.2698, 0.3797], ["H", "8f", 0.1127, 0.3763, 0.2677], ["Co", "4a", 0, 0, 0], ["C", "4e", 0, 0.7739, 0.25], ["O", "8f", 0.0137, 0.1762, 0.5901], ["Cl", "8f", 0.2347, 0.0443, 0.3315]], "relaxed_in": "r²SCAN+U+rVV10 (U = 2.3 eV on Co)", "starting_structure": "a calculated one from the Materials Project"}, "ground_state": {"method": "r²SCAN+U+rVV10", "program": "dft", "energy_above_hull_meV_per_atom": 51, "band_gap_eV": 3.36, "magnetic_order": "antiferromagnetic"}, "notes_on_the_results": {"notes": ["With 2% less and more volume (steps of 0.02 in ln V), and the shape and atoms relaxed, in the same magnetic order, the pressure changes by +0.43 and −0.38 GPa, which is a bulk modulus of 20.4 GPa. Each 1% of volume changes a by 0.94%, b by −0.12% and c by 0.06%, and the angles too.", "The r²SCAN+U+rVV10 gap changes by −19 meV when squeezed and by +19 meV when stretched, so dE/d ln V is 0.97 eV and dE/dP is −47.5 meV per GPa.", "The least direct gap changes by −23 meV when squeezed and by +20 meV when stretched, so its dE/d ln V is 1.08 eV and its dE/dP is −52.9 meV per GPa.", "The integral of the spin density's size, which is 0.25 μB per atom, changes by −0.03% when squeezed and by +0.03% when stretched, so d ln m/d ln V is 0.01.", "Its elastic constants didn't settle whether the structure is mechanically stable, and these results are for it with its symmetry kept.", "A slope of under 1 eV in the volume is within the method's error, so even its sign is unsure."]}, "run_times": {"this_property": ["r²SCAN+U+rVV10 relaxation in a fixed cell, 7 runs (24 atoms, 150 k-points, spin-polarised): from 49 s (2 steps) to 1.8 min (6 steps) on 16 vCPUs (AMD EPYC), summing to 9.7 min.", "r²SCAN+U+rVV10 single point with band energies, 3 runs (24 atoms, 150 k-points, bands at 90 k-points, spin-polarised): 35 to 38 s each on 16 vCPUs (AMD EPYC), summing to 1.9 min.", "Together these used 3.1 vCPU-hours."]}}